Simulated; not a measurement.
{"series": "Guests making the same hops into vacancies of amorphous Ni₅₀Zr₅₀, in which only the guest changes", "guest": "Ni", "host": "amorphous Ni₅₀Zr₅₀", "what": "One Ni atom on a site of Ni or Zr, hopping into a vacancy of that site's element beside it. A real glass needn't diffuse by vacancies, which can close up, above all when it's warm.", "method": "Plane-wave PAW DFT in our DFT code, in neutral cells at the host's own lattice, with a Gaussian smearing of 0.1 eV and no vibrational terms. r²SCAN relaxed the atoms to about 0.025 eV/Å, and ran climbing-image elastic bands to 0.06, at the one k-point (¼, ¼, ¼) and without the program's default test that a top has only one unstable direction. Its energies are single points with a search for lower electronic states, on a shifted 2×2×2 mesh, with a smooth cutoff centred on 510 eV, and are extrapolated to no smearing. PBEsol and RPBE have the same structures, scaled to the host's volume in that functional, with no relaxation or search of their own, so a very low barrier can come out negative. They start from r²SCAN's state, or for a foreign guest from V to Ni afresh, with a moment on it.", "search": "The learned potential PET-MAD-S 1.6 tried 96 random vacancies, each with up to three of its nearest like atoms. 54 stayed open at both ends of a hop with a barrier, and each took its easiest such hop. r²SCAN ran 12 of them for the host's own atom, and these are among those that it confirmed. So they aren't a fair sample of all its sites, and probably favour that atom over a guest. A guest starts from that atom's band. The potential also relaxed three bowed paths for it, and r²SCAN ran the lowest that went another way, if that was about as low. Other neighbours' hops, and the vacancy's way back round the guest, weren't tried.", "definitions": "The substitution energy is that of exchanging a host atom for the guest, with both elements as reservoirs. It and the binding count from any lower state to which the host relaxed once its atom was put back (host_settled_by_eV). A vacancy's formation energy is against its own element too. The binding is positive where the guest makes the vacancy cheaper to form. The barrier is the path's top over its start. The activation over the host's own atom is the guest's barrier, less that atom's on the same hop and less the binding. An element's reference is its crystal, relaxed in each functional: face-centred cubic Ni (μB an atom: 0.7 in r²SCAN, 0.6 in PBEsol, 0.7 in RPBE); hexagonal close-packed Zr. A rate is (kT/h) exp(−barrier/kT), with that prefactor assumed, for a guest that is already at the start. It ignores the hop back, and so is no rate of diffusion. Neighbours lie within 0.45 Å of the sum of the two covalent radii. Charges and volumes are Bader's, and are null where the program warned of unstable basins at or beside the guest, and for Be, whose charges proved erratic. Moments are Hirshfeld's, and in a host that is otherwise no magnet a small one on the cell alone may be an artefact. atoms_near lists those within 3.6 Å of the guest, by their x, y and z from it in Å. band is at the one k-point, and gives each image's distance of the guest from its start in Å, and its energy in eV. Of the other bands, an unfinished one was usually stopped as too high, so its top is no saddle, and one to no well ends under 0.05 eV below its top. band's_warnings are the program's own codes. estimated_change_at_a_relaxed_volume_eV comes from the pressures and the bulk modulus, and isn't included in any value.", "lab_check": "This missed its check. In 14 cases in glasses of metals alone, changes between guests in the main method's mean activation over the host's own atom were set against those in measured activation energies of diffusion (Hahn et al., 1987; Dörner and Mehrer, 1991; Sharma et al., 1994; Faupel et al., 2003). They were off by a mean of 0.28 eV, or 99% of their measured size, and 3 of the 6 over 0.3 eV had the right sign. No barrier, binding, substitution energy or vacancy's energy was checked by itself.", "known_errors": "Sites differ, and one guest's barriers in one host scatter by a median 60% of their mean. A missed path leaves a barrier too high. Twice as many bowed paths from another seed moved 48 barriers by a mean of 0.000 eV (0.0% of their mean size). Going from the one k-point to the mesh moved 1309 barriers of voids and vacancies by a mean of 0.05 eV (5% of their mean size), and a 3×3×3 mesh then moved 16 voids' barriers by a mean of 0.02 eV (1% of their mean size). VASP's r²SCAN, on the same structures, differed from 23 barriers by a mean of 0.005 eV (0.5% of their mean size). The test of a top's order left 13 voids' barriers unchanged, 12 of them in metallic glasses. Three more, in trial cells of nitrides, gave no comparison, as the repeat found a lower start. No larger cell was tried.", "the_host": {"cells": "3 periodic cells with no surface, chosen from four or five for a low energy and no strong Bragg peak, though so small a cell can be partly ordered or demixed. Learned potentials quenched them from the melt (NEP89, under 1 GPa, at about 1, 20 and 30 K/ps). The learned PET-MAD-S 1.6 annealed each briefly and kept whichever of 380 or more local disturbances, swaps of unlike atoms among them, lowered it, and r²SCAN relaxed it to about zero stress. Such a glass can still settle further, and a deposited film can be more porous, less pure or crystalline.", "atoms_in_a_cell": {"Ni": 50, "Zr": 50}, "in_r²SCAN_without_spin": {"density_g_cm3": 7.52, "one_cell's_rough_bulk_modulus_GPa": 140, "states_at_the_Fermi_level_per_eV_and_atom": 0.84, "mean_Bader_charges_e": {"Ni": -1.28, "Zr": 1.28}}}, "over_the_hops": {"on_Ni_sites": {"barrier_eV": {"count": 2, "mean": {"r²SCAN": 0.39, "PBEsol": 0.41, "RPBE": 0.4}, "r²SCAN's_range": [0.18, 0.6], "r²SCAN's_standard_error": 0.21, "methods'_agreement_beyond_0.05_eV": {"on_each_member's_sign": {"agree": 2, "disagree": 0}, "on_each_pair's_order": {"agree": 1, "disagree": 0}}}}, "on_Zr_sites": {"substitution_energy_eV": {"count": 2, "mean": {"r²SCAN": 0.27, "PBEsol": 0.19, "RPBE": 0.15}, "r²SCAN's_range": [-0.08, 0.61], "r²SCAN's_standard_error": 0.34, "methods'_agreement_beyond_0.05_eV": {"on_each_member's_sign": {"agree": 2, "disagree": 0}, "on_each_pair's_order": {"agree": 1, "disagree": 0}}}, "binding_to_the_vacancy_eV": null, "barrier_eV": null, "activation_over_the_host's_own_atom_eV": null}}, "hops": [{"hop": 1, "cell": 1, "between_sites_of": "Ni", "barrier_eV": {"r²SCAN": 0.18, "PBEsol": 0.24, "RPBE": 0.22}, "end_over_start_eV": {"r²SCAN": -0.36, "PBEsol": -0.35, "RPBE": -0.32}, "vacancy's_formation_energy_with_no_guest_eV": {"r²SCAN": 1.71, "PBEsol": 1.78, "RPBE": 1.68}, "log10_of_the_hop's_rate_per_s": {"100 °C": {"r²SCAN": 10.5, "PBEsol": 9.6, "RPBE": 9.9, "spread": 0.9}, "400 °C": {"r²SCAN": 11.8, "PBEsol": 11.3, "RPBE": 11.5, "spread": 0.5}}, "in_r²SCAN": {"at_the_start": {"neighbours": {"Ni": {"count": 1, "shortest_Å": 2.67, "mean_Å": 2.67}, "Zr": {"count": 7, "shortest_Å": 2.6, "mean_Å": 2.73}}, "charge_e": -1.66, "volume_Å³": 21.7, "moment_μB": 0.0, "atoms_near": "Zr -1.83 -1.33 -1.29; Zr -1.14 0.50 2.31; Zr 2.44 -0.19 1.00; Zr 0.89 -2.49 -0.34; Ni -1.51 -1.79 1.28; Zr 0.89 2.57 0.40; Zr -0.75 1.56 -2.24; Zr 2.03 -0.02 -2.22; Zr 0.64 -2.17 2.74"}, "at_the_top": {"neighbours": {"Ni": {"count": 1, "shortest_Å": 2.68, "mean_Å": 2.68}, "Zr": {"count": 7, "shortest_Å": 2.54, "mean_Å": 2.83}}, "charge_e": -1.62, "volume_Å³": 22.5, "moment_μB": 0.0, "atoms_near": "Zr -1.37 -1.62 -1.39; Zr 1.46 2.13 0.25; Zr -0.35 -0.06 2.65; Ni -1.03 -2.10 1.31; Zr -0.26 1.27 -2.39; Zr 1.25 -2.49 -0.22; Zr 3.00 -0.51 1.01; Zr -2.13 2.11 1.28; Zr 2.54 -0.32 -2.37"}, "moving_most_across_the_top": "the guest", "at_the_end": {"neighbours": {"Ni": {"count": 1, "shortest_Å": 2.69, "mean_Å": 2.69}, "Zr": {"count": 8, "shortest_Å": 2.55, "mean_Å": 2.78}}, "charge_e": -1.78, "volume_Å³": 21.1, "moment_μB": 0.0}, "jump_Å": 2.31, "neighbours_left_behind": 4, "other_atoms_that_moved_over_1_Å": [], "band": [[0.0, 0.0], [0.1, 0.08], [0.7, 0.16], [1.4, 0.05], [1.9, -0.02], [2.2, -0.28], [2.3, -0.37]], "moved_with_spin": false, "rise_in_the_cell's_pressure_from_start_to_top_GPa": -0.02, "estimated_change_at_a_relaxed_volume_eV": {"barrier": 0.0}}}, {"hop": 2, "cell": 1, "between_sites_of": "Zr", "no_barrier": "Beside this guest, a host atom (Zr) moved into the vacancy, so the guest doesn't make this hop.", "no_binding": "The vacancy didn't stay open beside this guest.", "substitution_energy_eV": {"r²SCAN": 0.61, "PBEsol": 0.52, "RPBE": 0.46}, "barrier_of_the_host's_own_atom_eV": {"r²SCAN": 0.15, "PBEsol": 0.15, "RPBE": 0.18}, "vacancy's_formation_energy_with_no_guest_eV": {"r²SCAN": 2.95, "PBEsol": 3.17, "RPBE": 2.8}, "in_r²SCAN": {"with_no_vacancy": {"distance_from_the_site_Å": 0.3, "neighbours": {"Ni": {"count": 5, "shortest_Å": 2.48, "mean_Å": 2.61}, "Zr": {"count": 7, "shortest_Å": 2.87, "mean_Å": 3.05}}, "charge_e": -0.57, "volume_Å³": 16.3, "moment_μB": 0.0}, "at_the_start": {"neighbours": {"Ni": {"count": 5, "shortest_Å": 2.41, "mean_Å": 2.56}, "Zr": {"count": 6, "shortest_Å": 2.73, "mean_Å": 2.93}}, "charge_e": -0.73, "volume_Å³": 16.6, "moment_μB": 0.0, "atoms_near": "Ni -2.21 -0.07 -0.94; Ni 2.09 0.63 1.07; Ni -0.92 -2.35 -0.42; Ni 1.07 2.38 -0.50; Zr 1.69 -2.01 0.74; Ni 0.78 -1.76 -1.96; Zr -1.50 2.34 -0.10; Zr 2.46 0.39 -1.58; Zr 0.37 0.25 2.95; Zr -0.66 0.09 -2.98; Zr -2.10 -1.61 1.62"}}}, {"hop": 3, "cell": 2, "between_sites_of": "Zr", "no_barrier": "Beside this guest, a host atom (Zr) moved into the vacancy, so the guest doesn't make this hop.", "no_binding": "The vacancy didn't stay open beside this guest.", "substitution_energy_eV": {"r²SCAN": -0.08, "PBEsol": -0.14, "RPBE": -0.15}, "barrier_of_the_host's_own_atom_eV": {"r²SCAN": 0.14, "PBEsol": 0.2, "RPBE": 0.16}, "vacancy's_formation_energy_with_no_guest_eV": {"r²SCAN": 1.67, "PBEsol": 1.68, "RPBE": 1.5}, "in_r²SCAN": {"with_no_vacancy": {"distance_from_the_site_Å": 0.2, "neighbours": {"Ni": {"count": 6, "shortest_Å": 2.5, "mean_Å": 2.63}, "Zr": {"count": 5, "shortest_Å": 2.65, "mean_Å": 2.85}}, "charge_e": -0.71, "volume_Å³": 15.4, "moment_μB": 0.0}, "at_the_start": {"neighbours": {"Ni": {"count": 5, "shortest_Å": 2.41, "mean_Å": 2.57}, "Zr": {"count": 5, "shortest_Å": 2.61, "mean_Å": 2.82}}, "charge_e": -0.84, "volume_Å³": 15.6, "moment_μB": 0.0, "atoms_near": "Ni 2.21 0.79 -0.54; Ni 0.24 2.05 -1.34; Ni 0.51 -1.85 1.67; Zr 0.60 -2.27 -1.15; Zr -1.89 0.01 -1.84; Zr 0.34 2.25 1.43; Ni 1.66 0.32 2.09; Zr -1.72 -0.58 2.02; Ni 0.68 -0.07 -2.66; Ni -2.01 -2.15 -0.21; Zr -2.60 2.20 0.28; Zr 2.99 -1.65 1.02"}}}, {"hop": 4, "cell": 3, "between_sites_of": "Ni", "barrier_eV": {"r²SCAN": 0.6, "PBEsol": 0.59, "RPBE": 0.57}, "end_over_start_eV": {"r²SCAN": 0.26, "PBEsol": 0.27, "RPBE": 0.25}, "vacancy's_formation_energy_with_no_guest_eV": {"r²SCAN": 1.24, "PBEsol": 1.26, "RPBE": 1.25}, "log10_of_the_hop's_rate_per_s": {"100 °C": {"r²SCAN": 4.8, "PBEsol": 5.0, "RPBE": 5.1, "spread": 0.3}, "400 °C": {"r²SCAN": 8.7, "PBEsol": 8.7, "RPBE": 8.8, "spread": 0.1}}, "in_r²SCAN": {"at_the_start": {"neighbours": {"Ni": {"count": 1, "shortest_Å": 2.7, "mean_Å": 2.7}, "Zr": {"count": 8, "shortest_Å": 2.56, "mean_Å": 2.73}}, "charge_e": -1.88, "volume_Å³": 20.7, "moment_μB": 0.0, "atoms_near": "Zr -1.63 1.23 1.54; Zr 2.02 1.12 -1.16; Zr 0.75 -2.36 -0.84; Zr -2.34 -0.95 -0.72; Zr 1.79 0.25 1.92; Ni 0.64 2.39 1.06; Zr -0.90 2.21 -1.53; Zr -0.83 -1.98 1.88; Zr 0.05 -0.33 -3.13"}, "at_the_top": {"neighbours": {"Zr": {"count": 7, "shortest_Å": 2.5, "mean_Å": 2.73}}, "charge_e": -1.75, "volume_Å³": 22.0, "moment_μB": 0.0, "atoms_near": "Zr -0.86 -0.96 -2.14; Zr 0.54 2.25 0.98; Zr 0.38 -0.83 2.40; Zr -2.41 -0.74 0.66; Zr 2.31 -0.12 -1.35; Zr 0.23 2.19 -2.12; Zr -0.54 -3.12 0.31; Ni 2.67 0.65 1.83"}, "moving_most_across_the_top": "the guest", "at_the_end": {"neighbours": {"Ni": {"count": 2, "shortest_Å": 2.88, "mean_Å": 2.89}, "Zr": {"count": 7, "shortest_Å": 2.57, "mean_Å": 2.69}}, "charge_e": -1.65, "volume_Å³": 20.0, "moment_μB": 0.0}, "jump_Å": 3.27, "neighbours_left_behind": 6, "other_atoms_that_moved_over_1_Å": [], "band": [[0.0, 0.0], [0.1, 0.04], [0.4, 0.17], [0.7, 0.31], [1.3, 0.42], [1.6, 0.42], [2.1, 0.59], [2.4, 0.64], [2.7, 0.57], [3.0, 0.39], [3.3, 0.31]], "moved_with_spin": false, "rise_in_the_cell's_pressure_from_start_to_top_GPa": 0.06, "estimated_change_at_a_relaxed_volume_eV": {"barrier": 0.0}}}], "run_times": ["r²SCAN relaxations and elastic bands in our DFT code, for a hop into a vacancy, 5 runs (99 atoms): 35 to 160 s each on one H200.", "searches for lower electronic states, and single points in r²SCAN, PBEsol and RPBE, in our DFT code, 11 runs (99 to 100 atoms): 36 to 144 s each on one H200.", "a search for paths on the learned potential PET-MAD-S 1.6, 2 runs (99 atoms): 495 to 513 s each on 4 vCPUs (Intel Xeon).", "r²SCAN relaxations in our DFT code, of a guest on the host's site, 2 runs (100 atoms): 18 to 20 s each on one H200.", "r²SCAN relaxations and elastic bands in our DFT code, for a hop into a vacancy (99 atoms): 28 s on one H100.", "r²SCAN relaxation of an element's crystal in our DFT code, 2 runs (1 to 2 atoms): 7 to 12 s each on 8 vCPUs (AMD EPYC).", "PBEsol relaxation of an element's crystal in our DFT code, 2 runs (1 to 2 atoms): 7 to 8 s each on 8 vCPUs (AMD EPYC).", "RPBE relaxation of an element's crystal in our DFT code, 2 runs (1 to 2 atoms): 8 to 9 s each on 8 vCPUs (AMD EPYC)."]}